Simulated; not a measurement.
{"material": "amorphous Zr₄₇Hf₂₉Si₂₄ oxynitride with 9% N", "family": "amorphous high-κ oxides", "design": {"base": "Zr", "second": "Si", "second_percent": 24, "third": "Hf", "third_percent": 29, "fourth": null, "fourth_percent": 0, "nitrogen": 9}, "nominal_atomic_percent": {"Hf": 9.95, "N": 5.91, "O": 59.77, "Si": 8.24, "Zr": 16.13}, "method": "One cell of this glass, which learned potentials quenched from the melt and DFT then relaxed. One cell's values scatter about the glass's. Springs kept the hot anions from pairing. So fast a quench leaves more disorder than a real glass has, and the composition may really crystallise or unmix. VASP then calculated the cells in r²SCAN+rVV10 at one k-point, without spin. A cell counts as relaxed if no force is over 0.15 eV/Å. A learned potential proposes how the ions follow a strain or a field, and directions in which it slides are pinned. That can leave one cell's modulus a fifth too high. The moduli are Voigt's averages, an upper bound. Neighbours are counted within 1.32 times the cation's usual distance to its three nearest anions, and their means are over the cations. The mean bond length averages each kind of bond's median. The formation energy is from the elements' crystals and molecules, whose runs had their own cutoff and k-meshes, with no correction. The electrons' responses are plain r²SCAN's. The spectrum is of independent electrons on a finer mesh, with the empty bands raised by HSE06's shift. Tauc's line is fitted where α is 30,000 to 200,000 per cm, and no gap is given where it ends well below the cells' lowest transitions. The index is at 633 nm, from ε∞ in a finite field, with that spectrum's dispersion.", "check_against_measurements": {"summary": "Against measurements on dense films and bulk glasses of oxides and oxynitrides, this method's mean error, and its root-mean-square error in a change, were: density 1% low and 5% (45 cases); Young's modulus 18% low and 21% (29 cases); index 1% high and 3% (34 cases); dielectric constant κ 3% low and 37% (76 cases); Tauc gap 13% low and 23% (31 cases, and 1 with no value). Over amorphous materials of all sorts, they were 1% high and 2% for 50 bond lengths, and 1% high and 13% for 53 coordination numbers. No formation energy or thermal conductivity was compared.", "properties": {"density": {"bar": "met", "least_change_taken_as_resolved": "12%"}, "Young's modulus": {"bar": "missed, with an error in a change of 21% (23% among films), against a bar of 11% and 64% for predicting no change", "least_change_taken_as_resolved": "26%"}, "refractive index": {"bar": "missed, with an error in a change of 4.1% among films, against a bar of 3.5% and 19% for predicting no change", "least_change_taken_as_resolved": "7%"}, "dielectric constant κ": {"bar": "missed, with an error in a change of 37% (45% among films), against a bar of 15% and 90% for predicting no change", "least_change_taken_as_resolved": "57%"}, "Tauc gap": {"bar": "missed, with an error in a change of 23%, against a bar of 9% and 39% for predicting no change", "least_change_taken_as_resolved": "26%"}, "mean bond length": {"bar": "missed, with an error in a change of 2.7% among films, against a bar of 2% and 22% for predicting no change", "least_change_taken_as_resolved": "4%"}, "mean coordination number": {"bar": "missed, with an error in a change of 13% (15% among films), against a bar of 10% and 69% for predicting no change", "least_change_taken_as_resolved": "17%"}}}, "known_limit": "In the comparison with measurements, five of nine films with much La or Zr had a calculated κ of 1.6 to 1.8 times the measured one, though two of LaLuO₃ had a third too little. So a rise in κ that comes from adding either may not be real.", "atoms_in_the_cell": {"Hf": 10, "N": 6, "O": 61, "Si": 8, "Zr": 17}, "density_g_per_cm3": 5.762, "youngs_modulus_gpa": 116.268, "mean_coordination": 5.771, "mean_bond_length_angstrom": 2.052, "formation_energy_ev_per_atom": -3.301, "static_dielectric_constant": 16.707, "refractive_index": 2.047, "tauc_gap_ev": 4.402, "bulk_modulus_gpa": 97.186, "shear_modulus_gpa": 44.697, "electronic_dielectric_constant": 4.047, "hse06_gap_between_levels_at_gamma_ev": 4.52, "failures": [], "structure_from_the_learned_potential": {"cubic_cell_side_angstrom": 11.0, "positions_angstrom": {"Hf": [[0.357, 5.45, 10.553], [10.204, 7.916, 4.534], [2.364, 4.88, 2.191], [3.259, 3.395, 4.766], [8.353, 7.301, 9.735], [5.608, 1.074, 4.651], [10.867, 2.715, 2.211], [6.618, 8.621, 4.863], [9.779, 2.029, 9.932], [5.875, 4.518, 6.252]], "N": [[0.142, 0.86, 3.094], [8.679, 0.321, 10.105], [2.01, 4.552, 9.537], [4.992, 2.698, 5.914], [6.024, 3.645, 8.261], [3.145, 6.797, 3.109]], "O": [[9.857, 4.033, 10.105], [6.71, 8.561, 9.233], [3.769, 8.017, 9.357], [3.389, 10.581, 10.022], [9.996, 8.678, 6.481], [1.662, 4.949, 4.57], [4.158, 1.654, 3.555], [0.389, 1.899, 8.76], [7.429, 2.845, 10.456], [2.818, 0.603, 1.206], [0.437, 8.628, 0.574], [10.12, 4.091, 3.803], [6.436, 10.32, 3.799], [0.231, 1.808, 0.361], [9.091, 6.374, 8.102], [0.491, 4.424, 1.324], [9.451, 10.237, 4.629], [10.355, 6.033, 5.625], [6.342, 1.057, 8.508], [4.554, 0.141, 6.289], [0.724, 10.499, 10.012], [1.811, 2.958, 3.032], [9.004, 10.452, 2.017], [6.616, 9.154, 6.758], [2.25, 6.231, 7.21], [6.39, 5.073, 4.369], [9.377, 6.217, 0.127], [8.183, 8.632, 0.451], [7.165, 2.181, 4.024], [4.583, 5.012, 10.092], [7.949, 4.276, 5.936], [4.12, 4.366, 3.164], [9.367, 8.962, 9.159], [5.189, 7.27, 4.816], [2.222, 1.62, 5.251], [8.901, 3.143, 1.819], [0.041, 9.126, 3.103], [8.269, 7.737, 4.304], [5.357, 10.422, 0.924], [3.777, 8.522, 6.488], [0.235, 5.091, 7.904], [6.181, 7.928, 2.456], [8.567, 2.65, 8.216], [0.638, 7.168, 9.438], [7.049, 5.645, 9.996], [10.512, 3.155, 6.258], [3.643, 2.436, 9.572], [1.79, 6.418, 0.817], [2.362, 3.502, 7.01], [8.865, 0.033, 7.085], [1.248, 7.93, 5.444], [3.03, 9.013, 1.017], [2.585, 10.105, 4.254], [0.106, 6.525, 3.265], [2.55, 0.76, 7.823], [5.646, 6.105, 7.806], [7.03, 5.025, 2.023], [3.206, 3.757, 0.812], [0.421, 10.936, 6.265], [4.026, 5.125, 5.693], [1.525, 8.982, 7.882]], "Si": [[3.779, 10.405, 0.603], [5.819, 5.087, 9.109], [7.082, 2.491, 8.907], [3.378, 3.925, 10.252], [0.083, 5.271, 4.361], [9.946, 10.29, 6.208], [1.846, 4.795, 7.889], [10.168, 10.547, 3.158]], "Zr": [[8.194, 4.518, 0.456], [1.913, 8.728, 9.913], [7.933, 3.904, 3.678], [2.54, 10.13, 6.3], [9.857, 9.838, 0.004], [5.11, 8.089, 8.005], [9.36, 4.414, 7.318], [1.885, 1.088, 10.064], [0.348, 7.3, 7.421], [7.777, 10.284, 8.588], [2.248, 0.801, 3.258], [6.946, 9.55, 1.759], [0.896, 1.93, 6.77], [5.3, 6.116, 3.05], [3.065, 6.908, 5.255], [1.641, 7.954, 2.132], [4.421, 1.703, 7.652]]}}, "structure_relaxed_by_dft": {"cubic_cell_side_angstrom": 11.002, "positions_angstrom": {"Hf": [[0.347, 5.472, 10.548], [10.219, 7.915, 4.542], [2.342, 4.875, 2.19], [3.262, 3.389, 4.762], [8.336, 7.315, 9.745], [5.603, 1.065, 4.662], [10.861, 2.726, 2.215], [6.617, 8.598, 4.827], [9.776, 2.045, 9.939], [5.87, 4.529, 6.254]], "N": [[0.146, 0.862, 3.096], [8.689, 0.321, 10.098], [2.016, 4.561, 9.551], [4.993, 2.697, 5.921], [6.03, 3.646, 8.269], [3.15, 6.799, 3.104]], "O": [[9.853, 4.047, 10.108], [6.713, 8.567, 9.213], [3.774, 8.038, 9.33], [3.404, 10.609, 10.003], [9.994, 8.676, 6.492], [1.673, 4.945, 4.577], [4.162, 1.651, 3.555], [0.377, 1.903, 8.761], [7.451, 2.842, 10.458], [2.819, 0.613, 1.195], [0.449, 8.645, 0.567], [10.131, 4.085, 3.811], [6.451, 10.329, 3.798], [0.219, 1.804, 0.366], [9.099, 6.392, 8.111], [0.478, 4.415, 1.3], [9.459, 10.209, 4.62], [10.374, 6.032, 5.653], [6.347, 1.051, 8.515], [4.553, 0.133, 6.292], [0.738, 10.508, 10.0], [1.794, 2.961, 3.042], [9.021, 10.437, 2.013], [6.611, 9.147, 6.723], [2.23, 6.225, 7.198], [6.343, 4.993, 4.347], [9.38, 6.234, 0.125], [8.172, 8.636, 0.444], [7.172, 2.168, 4.059], [4.593, 4.999, 10.124], [7.956, 4.316, 5.921], [4.097, 4.369, 3.16], [9.374, 8.961, 9.168], [5.208, 7.212, 4.831], [2.223, 1.611, 5.249], [8.895, 3.142, 1.829], [0.047, 9.116, 3.098], [8.28, 7.697, 4.346], [5.363, 10.436, 0.921], [3.772, 8.518, 6.457], [0.227, 5.104, 7.957], [6.21, 7.955, 2.516], [8.567, 2.658, 8.21], [0.653, 7.189, 9.444], [7.053, 5.65, 9.999], [10.543, 3.199, 6.277], [3.647, 2.438, 9.569], [1.775, 6.417, 0.831], [2.351, 3.495, 7.025], [8.856, 0.047, 7.07], [1.248, 7.946, 5.442], [3.036, 9.025, 0.991], [2.577, 10.101, 4.227], [0.115, 6.512, 3.282], [2.534, 0.757, 7.818], [5.629, 6.105, 7.817], [7.043, 5.054, 2.025], [3.171, 3.72, 0.82], [0.408, 10.936, 6.257], [4.018, 5.11, 5.707], [1.533, 8.991, 7.868]], "Si": [[3.788, 10.419, 0.586], [5.816, 5.086, 9.117], [7.084, 2.492, 8.908], [3.378, 3.918, 10.267], [0.089, 5.261, 4.385], [9.935, 10.284, 6.206], [1.839, 4.792, 7.902], [10.183, 10.541, 3.156]], "Zr": [[8.202, 4.525, 0.459], [1.928, 8.748, 9.899], [7.932, 3.895, 3.698], [2.527, 10.119, 6.291], [9.869, 9.84, 11.0], [5.12, 8.098, 7.973], [9.354, 4.439, 7.327], [1.883, 1.108, 10.064], [0.343, 7.302, 7.434], [7.778, 10.296, 8.585], [2.253, 0.802, 3.246], [6.962, 9.578, 1.763], [0.894, 1.922, 6.772], [5.314, 6.103, 3.037], [3.062, 6.892, 5.259], [1.658, 7.966, 2.136], [4.412, 1.688, 7.657]]}}, "run_times": ["melt and quench on the learned potential PET-MAD-S 1.6 (with VASP's single points, to correct its pressure), 6 runs (99 to 102 atoms): 4,777 to 6,736 s each on 4 vCPUs (AMD EPYC, Intel Xeon).", "r²SCAN+rVV10 relaxation in VASP, 6 runs (99 to 102 atoms): 172 to 1,002 s each on 16 vCPUs (AMD EPYC, Intel Xeon).", "r²SCAN response to a field in VASP, 4 runs (99 to 102 atoms): 738 to 2,468 s each on 16 vCPUs (AMD EPYC, Intel Xeon).", "r²SCAN+rVV10 force constants in VASP, 4 runs (99 to 102 atoms): 468 to 631 s each on 16 vCPUs (AMD EPYC, Intel Xeon).", "r²SCAN+rVV10 elastic constants in VASP, 6 runs (99 to 102 atoms): 511 to 1,451 s each on 16 vCPUs (AMD EPYC).", "HSE06 levels in VASP, 4 runs (99 to 102 atoms): 183 to 286 s each on 16 vCPUs (AMD EPYC).", "r²SCAN optical spectrum in VASP, 4 runs (99 to 102 atoms): 507 to 809 s each on 16 vCPUs (AMD EPYC, Intel Xeon)."]}